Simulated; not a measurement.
{"title": "On ScF₃(100) at its fivefold site, SiCl₃(CH₃) hands one Cl to one Sc atom, and leaves with one of the surface's halogen atoms", "sort": "barrier of a ligand exchange", "process": "A model of a step in thermal atomic layer etching. Materials and reagents are varied systematically, so this pair needn't be a known or workable etch.", "equation": "F* + SiCl₃(CH₃) → Cl* + SiFCl₂(CH₃)", "notation": "A star marks what is bound to the surface. Each gas is the one written molecule, though some would condense or form dimers, as those of Al and Ga do strongly.", "surface": "ScF₃(100) at its fivefold site. The reacting atom is one of the top Sc atoms, chosen for its low coordination. It starts with 5 F as neighbours, of which no F is terminal. Only paths that hand the ligand to that atom were searched.", "series": [{"series": "On fluorides and fluorinated surfaces, SiCl₃(CH₃) hands one Cl to a metal atom, and leaves with one of the surface's halogen atoms", "what_changes": "the surface", "here": "ScF₃(100) at its fivefold site"}, {"series": "On ScF₃(100) at its fivefold site, a reagent hands one Cl to one Sc atom, and leaves with one of the surface's halogen atoms", "what_changes": "the reagent", "here": "SiCl₃(CH₃)"}, {"series": "On ScF₃(100) at its fivefold site, a compound of Si hands one Cl to one Sc atom, and leaves with one of the surface's halogen atoms", "what_changes": "the ligands that stay", "here": "SiCl₃(CH₃)"}], "method": {"slab": "The slab was cut from the crystal, at r²SCAN+rVV10's lattice, as a stoichiometric and nonpolar one whose ending the learned potential PET-MAD chose. Both its sides were relaxed in r²SCAN+rVV10 before its lowest atoms were held. For this record DFT relaxed all but the 35 held atoms of the slab's 120 (Sc₃₀F₉₀), in a periodic cell of 12.72 by 12.72 Å at 90° (1.62 nm²) that is 27.5 Å high.", "dft": "Plane-wave PAW DFT, with a cutoff of 570 eV (around which the plane waves fade out), the Γ point alone, Gaussian smearing of 0.02 eV and a dipole correction. Each gas is one molecule in a box, at the same cutoff. Structures were converged on r²SCAN+rVV10's own forces, to 0.03 eV/Å unless a doubt says otherwise, by our optimiser, in which a learned potential only chooses the next point. Each energy is then a single point with a search for lower electronic states, magnetic ones included. The values in HSE06-D3(BJ), rev-vdW-DF2, RPBE and ωB97M-V are such single points on r²SCAN+rVV10's structures, and not those methods' own minima or saddles. RPBE has no dispersion term, so can put a state that dispersion binds, as it does a large adsorbed molecule, far too high.", "search": "Paths were searched with the potential PET-MAD (PET-MAD-S 1.6, learned from r²SCAN without spin), with D3(BJ) added. From 48 choices of reacting atoms it relaxed 215 poses with the bonds half made, tried to climb from 44 of them to saddles, and drove the bonds from 20 other starts, and found 38 paths, repeats included. The choices were of these sorts: Si goes to a bridging F of the same Sc atom; Si goes to a terminal F that isn't bonded to that Sc atom. 6 of the lowest paths were then tried in DFT. Each saddle has a negative curvature in DFT, and was followed down on both sides. A lower path, or another reaction altogether, may exist. Any barrier between the gas and the path's start wasn't searched for in DFT. Where a path's products lie above its saddle, it was ranked mostly by their energy in the potential. The chosen path began with the reagent's centre already on the anion, so DFT also sought the way there, by drawing that bond apart. The given path starts with the steps that it found. The potential also searched for deeper bound states, from about 30 starts in which the ligand had already passed.", "zero_point_terms": "They are harmonic, from the vibrations of 20 atoms at and around the reacting bonds, with all the others held.", "warnings": "The optimiser's points go through the program's interface for dynamics, which can warn of a trajectory's energy whenever the search jumps to an unrelated structure. A real change of electronic state at a given structure shows against its single point, and is then listed as a doubt."}, "known_errors": ["This sort missed our check against the temperatures at which chlorosilanes begin to exchange Cl for F on fluoride powders, which tests only an order. Over 14 cases, the path's highest point over the free reagent in r²SCAN+rVV10 put 16 of 22 like pairs (73%) in the measured order, where the mark was 75% and chance gives 50%. No other reagent or sort of surface was tested. Si(CH₃)₄, which doesn't react, lay above SiCl₄ on 5 of the 5 fluorides that have both values, where the mark was 5 of 6. No single step's measured barrier was found.", "A search with twice the effort and another seed led DFT to a highest saddle or a product over 0.1 eV lower in 8 of 28 repeated cases (by up to 1.19 eV), and to another sort of outcome in 3. On bare oxides alone, it found a lower one in 4 of 7. A finer k-mesh changed 14 cases' energies by 0.003 eV on average (0.4% of their mean size), and by at most 0.01.", "Molecules and crystals passed our check of the changes between like cases, against measured or tabulated enthalpies, which include the vibrations that these energies lack. r²SCAN+rVV10's mean errors, with their shares of the enthalpies' mean size, were 0.17 eV (5%) for 19 sublimations of halides, 0.10 eV (9%) for 13 gaseous dimers and adducts, 0.31 eV (33%) for 9 gas reactions that each exchange two to four F for Cl (half of it from InF₃ alone) and 0.33 eV (35%) for 4 reactions that form gaseous acetylacetonates. In the first two groups its values mostly lie above the enthalpies. On r²SCAN+rVV10's structures the four shares were 4, 8, 50 and 52% in HSE06-D3(BJ); 11, 10, 39 and 46% in rev-vdW-DF2; 43, 42, 41 and 53% in RPBE; 4, 5, 35 and 24% in ωB97M-V.", "Energies are electronic ones, extrapolated to no smearing, with no zero-point, thermal or entropy terms and no spin–orbit coupling. They hold for this slab and coverage, and the slab's size wasn't varied for this case."], "doubts": ["Some of these results are doubtful; see the notes after them."], "reacting_bonds": {"site_and_mechanism": "Si goes to a terminal F that isn't bonded to that Sc atom", "bonds_to_form": ["Cl123–Sc23", "Si121–F115"], "bonds_to_break": ["Si121–Cl123"], "bonds_free_to_break_or_stay": ["F115–Sc30"]}, "outcome": "Two saddles were found on the path. This path's largest rise is from the path's end to the products apart. Off this path, a larger rise is the leaving molecule's desorption (with any later settling of the surface), after the exchange, from the most strongly bound state that a separate search found.", "values": [{"quantity": "barrier", "definition": "The energy of saddle 1 less that of the adsorbed complex. It's the path's largest rise from a minimum to a later saddle. The path itself starts 0.06 eV above the latter, and no barrier between those two was calculated. Each method takes its own largest such value, among the sound states that it calculated, so in RPBE it's from the adsorbed complex to saddle 2.", "eV": {"r²SCAN+rVV10": 0.3, "HSE06-D3(BJ)": 0.37, "rev-vdW-DF2": 0.35, "RPBE": 0.69, "ωB97M-V": 0.27}, "agreement": "The slab's 4 methods with dispersion span 0.10 eV, or 33% of r²SCAN+rVV10's value.", "zero_point_term_to_add_eV": {"r²SCAN+rVV10": -0.01}}, {"quantity": "saddle's energy from the gas", "definition": "The energy of saddle 1 less that of the reactants apart. It's negative where the saddle lies below the gas's level. Each method takes its own largest such value, among the sound states that it calculated, so in RPBE it's from the reactants apart to saddle 2.", "eV": {"r²SCAN+rVV10": -0.51, "HSE06-D3(BJ)": -0.45, "rev-vdW-DF2": -0.3, "RPBE": 0.85, "ωB97M-V": -0.55}, "agreement": "The slab's 4 methods with dispersion agree on the sign, and span 0.25 eV, or 49% of r²SCAN+rVV10's value. RPBE, without dispersion, has the opposite sign to r²SCAN+rVV10.", "zero_point_term_to_add_eV": {"r²SCAN+rVV10": 0.02}}, {"quantity": "reverse barrier", "definition": "The energy of saddle 1 less that of the path's end. It's the largest such rise on the way back from the path's end. Each method takes its own largest such value, among the sound states that it calculated, so in RPBE it's from the path's end to saddle 2.", "eV": {"r²SCAN+rVV10": 0.49, "HSE06-D3(BJ)": 0.45, "rev-vdW-DF2": 0.39, "RPBE": 0.52, "ωB97M-V": 0.48}, "agreement": "The slab's 4 methods with dispersion span 0.10 eV, or 20% of r²SCAN+rVV10's value.", "zero_point_term_to_add_eV": {"r²SCAN+rVV10": -0.02}}, {"quantity": "largest rise", "definition": "Each method's own largest rise from one state to a later one, between the reactants and the products, among the path's states that it calculated. In r²SCAN+rVV10 it's from the path's end to the products apart.", "eV": {"r²SCAN+rVV10": 0.53, "HSE06-D3(BJ)": 0.53, "rev-vdW-DF2": 0.36, "RPBE": 0.85, "ωB97M-V": 0.51}, "agreement": "The slab's 4 methods with dispersion span 0.17 eV, or 32% of r²SCAN+rVV10's value.", "zero_point_term_to_add_eV": {"r²SCAN+rVV10": -0.02}}, {"quantity": "adsorption energy", "definition": "The energy of the adsorbed complex less that of the reactants apart. It's negative where the gas binds, before it reacts. Only places near the reacting sites were searched.", "eV": {"r²SCAN+rVV10": -0.82, "HSE06-D3(BJ)": -0.83, "rev-vdW-DF2": -0.64, "RPBE": 0.16, "ωB97M-V": -0.82}, "agreement": "The slab's 4 methods with dispersion agree on the sign, and span 0.19 eV, or 23% of r²SCAN+rVV10's value. RPBE, without dispersion, has the opposite sign to r²SCAN+rVV10.", "zero_point_term_to_add_eV": {"r²SCAN+rVV10": 0.02}}, {"quantity": "reaction energy", "definition": "The energy of the products apart less that of the reactants apart. It's negative where the step releases energy. The surface after was relaxed from this path's end, and may not be in its lowest form.", "eV": {"r²SCAN+rVV10": -0.48, "HSE06-D3(BJ)": -0.38, "rev-vdW-DF2": -0.34, "RPBE": -0.12, "ωB97M-V": -0.52}, "agreement": "The slab's 4 methods with dispersion agree on the sign, and span 0.18 eV, or 38% of r²SCAN+rVV10's value. RPBE, without dispersion, has the same sign as r²SCAN+rVV10.", "zero_point_term_to_add_eV": {"r²SCAN+rVV10": 0.01}}, {"quantity": "reaction energy before anything leaves", "definition": "The energy of the path's end less that of the reactants apart.", "eV": {"r²SCAN+rVV10": -1.01, "HSE06-D3(BJ)": -0.9, "rev-vdW-DF2": -0.69, "RPBE": 0.32, "ωB97M-V": -1.03}, "agreement": "The slab's 4 methods with dispersion agree on the sign, and span 0.34 eV, or 34% of r²SCAN+rVV10's value. RPBE, without dispersion, has the opposite sign to r²SCAN+rVV10.", "zero_point_term_to_add_eV": {"r²SCAN+rVV10": 0.04}}, {"quantity": "desorption energy of what leaves", "definition": "The energy of the products apart less that of the path's end. It includes the surface's relaxation afterwards, and no barrier to it was searched for.", "eV": {"r²SCAN+rVV10": 0.53, "HSE06-D3(BJ)": 0.53, "rev-vdW-DF2": 0.36, "RPBE": -0.45, "ωB97M-V": 0.51}, "agreement": "The slab's 4 methods with dispersion agree on the sign, and span 0.17 eV, or 32% of r²SCAN+rVV10's value. RPBE, without dispersion, has the opposite sign to r²SCAN+rVV10.", "zero_point_term_to_add_eV": {"r²SCAN+rVV10": -0.02}}, {"quantity": "energy of the deepest bound state that a separate search found", "definition": "From the reactants apart. The potential proposed it, and DFT relaxed it. The way into it wasn't calculated. In it the exchange is done, and the molecule that is to leave is still adsorbed. It has the bonds Sc23–Cl123 2.67, Sc27–F115 2.20, Sc30–Cl123 2.52, F115–Si121 1.64, Si121–Cl122 2.01, Si121–Cl124 2.03 and Si121–C125 1.82 Å.", "eV": {"r²SCAN+rVV10": -1.43, "HSE06-D3(BJ)": -1.35, "rev-vdW-DF2": -1.11, "RPBE": -0.2, "ωB97M-V": -1.48}, "agreement": "The slab's 4 methods with dispersion agree on the sign, and span 0.37 eV, or 26% of r²SCAN+rVV10's value. RPBE, without dispersion, has the same sign as r²SCAN+rVV10."}, {"quantity": "rise from that state", "definition": "The energy of the leaving gas and the surface after the step, less that state's. It is the leaving molecule's desorption (with any later settling of the surface), after the exchange, from the most strongly bound state that a separate search found. It matters only if the molecule reaches that state. The other values count from the path's own states.", "eV": {"HSE06-D3(BJ)": 0.97, "rev-vdW-DF2": 0.78, "RPBE": 0.07, "ωB97M-V": 0.96}}], "rate_constants": {"about": "log₁₀ of rates in s⁻¹ over one saddle at one site, by harmonic transition-state theory. Each takes its method's energies, and r²SCAN+rVV10's quantum vibrations of the atoms that the zero-point terms cover, with those under 50 cm⁻¹ raised to that. The spread is that of the methods with dispersion. It isn't the whole error, since tunnelling, other paths, anharmonic motion and the other atoms' entropy are left out. None is given where a barrier is too low for the theory, or from a molecule that the method binds by under 3kT. They haven't been checked against measurements, and aren't rates of growth or etching.", "tables": [{"of": "From the gas over saddle 1. It's for a free site and an ideal gas at 1 Torr, and holds while adsorbed molecules mostly desorb again. None is given where they would mostly fill the site. In RPBE another of the path's rises is larger, so there the step can be slower than this.", "rates": [{"celsius": 150, "log10_per_second": {"r²SCAN+rVV10": null, "HSE06-D3(BJ)": null, "rev-vdW-DF2": 2.8, "RPBE": -8.8, "ωB97M-V": null}}, {"celsius": 250, "log10_per_second": {"r²SCAN+rVV10": 4.4, "HSE06-D3(BJ)": 3.8, "rev-vdW-DF2": 2.3, "RPBE": -7.1, "ωB97M-V": null}}, {"celsius": 350, "log10_per_second": {"r²SCAN+rVV10": 3.7, "HSE06-D3(BJ)": 3.2, "rev-vdW-DF2": 2.0, "RPBE": -5.9, "ωB97M-V": 4.0}, "spread_in_decades": 2.0}]}, {"of": "From the adsorbed complex over saddle 1. The molecule can desorb instead, so this doesn't rank gases by how readily they react. Another stretch of the step rises by more than this barrier, so the whole step can be slower.", "rates": [{"celsius": 150, "log10_per_second": {"r²SCAN+rVV10": 8.4, "HSE06-D3(BJ)": 7.6, "rev-vdW-DF2": 7.9, "RPBE": null, "ωB97M-V": 8.8}, "spread_in_decades": 1.2}, {"celsius": 250, "log10_per_second": {"r²SCAN+rVV10": 9.1, "HSE06-D3(BJ)": 8.4, "rev-vdW-DF2": 8.7, "RPBE": null, "ωB97M-V": 9.4}, "spread_in_decades": 1.0}, {"celsius": 350, "log10_per_second": {"r²SCAN+rVV10": 9.5, "HSE06-D3(BJ)": 9.0, "rev-vdW-DF2": 9.2, "RPBE": null, "ωB97M-V": 9.8}, "spread_in_decades": 0.8}]}, {"of": "Backwards from the path's end over saddle 1. The molecule can desorb instead, so this doesn't rank gases by how readily they react.", "rates": [{"celsius": 150, "log10_per_second": {"r²SCAN+rVV10": 6.7, "HSE06-D3(BJ)": 7.2, "rev-vdW-DF2": 7.9, "RPBE": null, "ωB97M-V": 6.9}, "spread_in_decades": 1.2}, {"celsius": 250, "log10_per_second": {"r²SCAN+rVV10": 7.8, "HSE06-D3(BJ)": 8.2, "rev-vdW-DF2": 8.8, "RPBE": null, "ωB97M-V": 8.0}, "spread_in_decades": 1.0}, {"celsius": 350, "log10_per_second": {"r²SCAN+rVV10": 8.6, "HSE06-D3(BJ)": 8.9, "rev-vdW-DF2": 9.4, "RPBE": null, "ωB97M-V": 8.7}, "spread_in_decades": 0.8}]}]}, "states": {"about": "All of these are r²SCAN+rVV10's, unless a key names another method. An atom's number is its place in the cell, and a bonded neighbour is any atom within about 1.3 times the sum of the covalent radii, which at a saddle can be a mere contact. Energies count from the surface before the step, with any arriving gas far away. An imaginary wavenumber is from DFT's curvature along a direction that the optimiser's model gave, so its size is a lower limit. Stiff vibrations are the harmonic ones above 1300 cm⁻¹, of the atoms around the reacting bonds alone. A slab's gap and edges are those of the whole thin slab at its k-points, surface states and underside included, so they aren't the material's own. Where a molecule has no bound empty level, its LUMO is a state of its box. The dipole is the whole cell's, and is positive where its positive end is on top.", "in_order": [{"state": "the surface before the step", "is": "a minimum", "lengths_Å": {"F115–Sc30": 1.83}, "bonded_neighbours_Å": {"Sc23": "F70 1.92, F97 1.98, F98 1.99, F99 1.99, F92 1.99", "Sc30": "F115 1.83, F93 2.07, F106 2.07, F110 2.07, F92 2.07, F90 2.15", "F115": "Sc30 1.83"}, "bader_charges_e": {"Sc23": 2.27, "Sc30": 2.25, "F115": -0.69}, "gap_eV": {"r²SCAN+rVV10": 5.96, "HSE06-D3(BJ)": 7.66}, "band_edges_from_the_vacuum_eV": {"r²SCAN+rVV10": {"highest_filled": -10.08, "lowest_empty": -4.12}, "HSE06-D3(BJ)": {"highest_filled": -11.18, "lowest_empty": -3.52}}, "dipole_e_Å": 0.01}, {"state": "the arriving gas", "is": "a molecule of SiCH₃Cl₃", "lengths_Å": {"Si121–Cl123": 2.04}, "stiff_vibrations_per_cm": [1443, 1444, 3043, 3127, 3128], "bonded_neighbours_Å": {"Si121": "C125 1.84, Cl123 2.04, Cl122 2.04, Cl124 2.04", "Cl123": "Si121 2.04"}, "bader_charges_e": {"Si121": 2.99, "Cl123": -0.78}, "homo_lumo_gap_eV": {"r²SCAN+rVV10": 7.48, "HSE06-D3(BJ)": 8.03}}, {"state": "the adsorbed complex", "is": "a minimum off the path, the lowest that was found with the gas whole, which may lie at another site", "energy_eV": -0.82, "lengths_Å": {"Si121–Cl123": 2.11, "Cl123–Sc29": 2.71, "Si121–Sc29": 4.0}, "stiff_vibrations_per_cm": [1425, 1427, 3051, 3136, 3143], "bonded_neighbours_Å": {"Sc29": "F88 1.96, F110 2.00, F109 2.00, F104 2.00, F91 2.02, Cl123 2.71", "Si121": "C125 1.83, Cl124 2.02, Cl122 2.03, Cl123 2.11", "Cl123": "Si121 2.11, Sc29 2.71"}, "bader_charges_e": {"Sc29": 2.26, "Si121": 2.98, "Cl123": -0.75, "sum over the atoms from the gas": 0.07}, "gap_eV": {"r²SCAN+rVV10": 5.0, "HSE06-D3(BJ)": 6.29}, "dipole_e_Å": 0.41, "other_bonds_since_the_reactants": "Sc29–Cl123 formed"}, {"state": "the path's start", "is": "a minimum", "energy_eV": -0.76, "lengths_Å": {"Cl123–Sc23": 4.02, "Si121–F115": 3.42, "Si121–Cl123": 2.02, "F115–Sc30": 1.85}, "other_bonds_since_the_reactants": "Sc29–Cl124 formed"}, {"state": "saddle 1", "is": "a saddle", "energy_eV": -0.51, "lengths_Å": {"Cl123–Sc23": 2.85, "Si121–F115": 2.18, "Si121–Cl123": 2.13, "F115–Sc30": 1.93}, "angles_deg": {"Si121–Cl123–Sc23": 136, "Cl123–Si121–F115": 81, "Sc30–F115–Si121": 155}, "imaginary_wavenumber_per_cm": 90, "stiff_vibrations_per_cm": [1438, 1450, 3045, 3117, 3179], "bonded_neighbours_Å": {"Sc23": "F70 1.95, F97 1.99, F98 2.00, F99 2.00, F92 2.02, Cl123 2.85", "Sc30": "F115 1.93, F110 2.03, F92 2.03, F90 2.05, F106 2.05, F93 2.06", "F115": "Sc30 1.93, Si121 2.18", "Si121": "C125 1.84, Cl122 2.06, Cl123 2.13, Cl124 2.13, F115 2.18", "Cl123": "Si121 2.13, Sc23 2.85"}, "bader_charges_e": {"Sc23": 2.27, "Sc30": 2.28, "F115": -0.78, "Si121": 2.96, "Cl123": -0.75}, "gap_eV": {"r²SCAN+rVV10": 4.57, "HSE06-D3(BJ)": 5.88}, "dipole_e_Å": 0.45, "other_bonds_since_the_reactants": "Sc29–Cl124 formed"}, {"state": "intermediate 1", "is": "a minimum", "energy_eV": -0.69, "lengths_Å": {"Cl123–Sc23": 2.68, "Si121–F115": 1.7, "Si121–Cl123": 2.29, "F115–Sc30": 2.09}, "other_bonds_since_the_reactants": "Sc29–Cl124 formed"}, {"state": "saddle 2", "is": "a saddle", "energy_eV": -0.65, "lengths_Å": {"Cl123–Sc23": 2.53, "Si121–F115": 1.67, "Si121–Cl123": 2.65, "F115–Sc30": 2.11}, "angles_deg": {"Si121–Cl123–Sc23": 114, "Cl123–Si121–F115": 75, "Sc30–F115–Si121": 157}, "imaginary_wavenumber_per_cm": 111, "stiff_vibrations_per_cm": [1439, 1445, 3046, 3131, 3141], "bonded_neighbours_Å": {"Sc23": "F98 2.01, F99 2.02, F70 2.02, F97 2.02, F92 2.08, Cl123 2.53", "Sc30": "F90 1.97, F92 1.98, F110 2.01, F93 2.02, F106 2.04, F115 2.11", "F115": "Si121 1.67, Sc30 2.11", "Si121": "F115 1.67, C125 1.83, Cl122 2.02, Cl124 2.18, Cl123 2.65", "Cl123": "Sc23 2.53, Si121 2.65"}, "bader_charges_e": {"Sc23": 2.25, "Sc30": 2.29, "F115": -0.88, "Si121": 3.0, "Cl123": -0.69}, "gap_eV": {"r²SCAN+rVV10": 4.34, "HSE06-D3(BJ)": 5.64}, "dipole_e_Å": 0.67, "other_bonds_since_the_reactants": "Sc29–Cl124 formed"}, {"state": "the path's end", "is": "a minimum", "energy_eV": -1.01, "lengths_Å": {"Cl123–Sc23": 2.36, "Si121–F115": 1.64, "Si121–Cl123": 3.91, "F115–Sc30": 2.2}, "stiff_vibrations_per_cm": [1438, 1441, 3041, 3123, 3134], "bonded_neighbours_Å": {"Sc23": "F98 2.02, F99 2.04, F97 2.04, F70 2.07, F92 2.11, Cl123 2.36", "Sc30": "F92 1.95, F90 1.97, F110 2.02, F93 2.02, F106 2.05, F115 2.20", "F115": "Si121 1.64, Sc30 2.20", "Si121": "F115 1.64, C125 1.82, Cl122 1.99, Cl124 2.06", "Cl123": "Sc23 2.36"}, "bader_charges_e": {"Sc23": 2.22, "Sc30": 2.29, "F115": -0.87, "Si121": 3.08, "Cl123": -0.7}, "gap_eV": {"r²SCAN+rVV10": 3.76, "HSE06-D3(BJ)": 5.02}, "dipole_e_Å": 0.88, "other_bonds_since_the_reactants": "Sc29–Cl124 formed"}, {"state": "the surface after the step", "is": "a minimum", "lengths_Å": {"Cl123–Sc23": 2.66}, "bonded_neighbours_Å": {"Sc23": "F70 1.98, F97 1.99, F99 2.00, F98 2.05, F92 2.08, Cl123 2.66", "Sc30": "F92 2.02, F90 2.03, F93 2.03, F110 2.03, F106 2.11, Cl123 2.51", "Cl123": "Sc30 2.51, Sc23 2.66"}, "bader_charges_e": {"Sc23": 2.26, "Sc30": 2.25, "Cl123": -0.7}, "gap_eV": {"r²SCAN+rVV10": 4.98, "HSE06-D3(BJ)": 6.31}, "band_edges_from_the_vacuum_eV": {"r²SCAN+rVV10": {"highest_filled": -8.89, "lowest_empty": -3.92}, "HSE06-D3(BJ)": {"highest_filled": -9.6, "lowest_empty": -3.28}}, "dipole_e_Å": 0.19, "other_bonds_since_the_reactants": "Sc30–Cl123 formed"}, {"state": "the leaving gas", "is": "a molecule of SiCH₃Cl₂F", "lengths_Å": {"Si121–F115": 1.58}, "stiff_vibrations_per_cm": [1443, 1446, 3039, 3123, 3130], "bonded_neighbours_Å": {"F115": "Si121 1.58", "Si121": "F115 1.58, C125 1.83, Cl124 2.03, Cl122 2.03"}, "bader_charges_e": {"F115": -0.87, "Si121": 3.1}, "homo_lumo_gap_eV": {"r²SCAN+rVV10": 7.93, "HSE06-D3(BJ)": 8.3}}]}, "structures": {"about": "Positions in Å of the reacting groups and the atoms that hold them, with the vacuum along +z. The minima and saddles are r²SCAN+rVV10's. The slab is periodic in its plane, so two bonded atoms may be printed a cell apart.", "the path's start": "Sc23 8.90 1.28 15.91; Sc29 13.98 3.79 15.97; Sc30 12.72 -0.02 16.35; F70 8.86 1.44 14.00; F90 12.70 -0.20 14.22; F92 10.76 0.62 16.21; F93 12.06 -1.97 16.34; F97 9.50 3.13 16.32; F98 7.04 1.85 16.33; F99 8.29 -0.61 16.06; F106 14.67 -0.68 16.17; F110 13.33 1.90 15.99; F115 12.90 0.09 18.18; Si121 12.83 2.98 20.01; Cl122 12.54 4.65 21.13; Cl123 11.14 2.58 18.97; Cl124 14.37 3.48 18.66; C125 13.42 1.56 21.00; H126 13.55 0.70 20.35; H127 14.37 1.80 21.48; H128 12.69 1.32 21.77", "saddle 1": "Sc23 8.95 1.28 15.96; Sc29 13.97 3.78 15.95; Sc30 12.73 0.00 16.15; F70 8.73 1.29 14.02; F90 12.92 -0.39 14.15; F92 10.84 0.58 15.72; F93 12.08 -1.94 16.39; F97 9.55 3.18 15.99; F98 7.08 1.88 16.31; F99 8.33 -0.60 16.23; F106 14.66 -0.67 16.39; F110 13.40 1.85 15.70; F115 12.47 0.58 17.97; Si121 11.80 1.95 19.53; Cl122 11.10 3.36 20.87; Cl123 9.92 1.52 18.63; Cl124 13.23 3.20 18.59; C125 12.49 0.65 20.65; H126 12.85 -0.23 20.14; H127 13.30 1.11 21.21; H128 11.71 0.38 21.37", "saddle 2": "Sc23 8.97 1.24 16.06; Sc29 14.00 3.77 15.99; Sc30 12.73 -0.05 15.97; F70 8.81 1.45 14.06; F90 13.01 -0.48 14.07; F92 10.89 0.58 15.60; F93 12.09 -1.92 16.36; F97 9.59 3.15 16.26; F98 7.07 1.85 16.31; F99 8.30 -0.67 15.92; F106 14.64 -0.64 16.39; F110 13.39 1.84 15.69; F115 12.38 0.69 17.91; Si121 12.02 1.82 19.09; Cl122 10.95 3.54 19.16; Cl123 9.68 0.76 18.44; Cl124 13.93 2.78 18.65; C125 12.18 0.97 20.70; H126 12.76 0.05 20.59; H127 12.68 1.63 21.41; H128 11.19 0.72 21.08", "the path's end": "Sc23 8.92 1.19 16.08; Sc29 14.02 3.81 15.93; Sc30 12.72 -0.03 16.07; F70 8.83 1.45 14.03; F90 13.02 -0.37 14.15; F92 10.90 0.59 15.68; F93 12.09 -1.92 16.40; F97 9.59 3.12 16.22; F98 7.03 1.88 16.24; F99 8.24 -0.69 15.70; F106 14.63 -0.63 16.44; F110 13.39 1.87 15.87; F115 12.59 0.66 18.16; Si121 12.88 1.77 19.33; Cl122 11.39 3.10 19.39; Cl123 9.30 0.58 18.33; Cl124 14.57 2.73 18.65; C125 13.17 0.83 20.86; H126 14.00 0.13 20.74; H127 13.41 1.51 21.69; H128 12.27 0.28 21.12", "the deeper bound state": "Sc23 9.11 1.20 15.91; Sc27 16.45 -1.22 15.96; Sc30 12.56 0.06 16.06; F70 8.68 1.44 13.99; F90 13.11 -0.25 14.14; F92 10.91 0.63 15.04; F93 12.05 -1.91 16.27; F97 9.66 3.11 16.15; F98 7.20 1.82 16.31; F99 8.40 -0.66 16.00; F106 14.51 -0.62 16.38; F110 13.38 1.91 16.14; F115 16.51 -1.20 18.16; Si121 15.54 -0.93 19.45; Cl122 16.77 -1.01 21.04; Cl123 10.86 0.61 17.84; Cl124 14.82 0.95 19.21; C125 14.23 -2.20 19.43; H126 13.55 -2.06 20.28; H127 13.66 -2.12 18.51; H128 14.67 -3.20 19.48"}, "notes_on_the_results": {"doubts": ["In the adsorbed complex, from which the barrier counts, the gas is bonded to Sc29 and not to the reacting site. It binds there by 0.82 eV in r²SCAN+rVV10, so much of that value may be its release, and not the reaction's own barrier."]}, "run_times": ["search for a molecule's low forms with the learned potential OrbMol-v2, 2 runs (8 atoms): 15 to 17 s each on 8 vCPUs (AMD EPYC, Intel Xeon).", "search for the step's paths with the learned potential PET-MAD and D3(BJ) (128 atoms): 4,847 s on 16 vCPUs (AMD EPYC).", "r²SCAN+rVV10 relaxation, with the learned potential PET-MAD choosing the steps, 13 runs (120 to 128 atoms): 54 to 387 s each on 16 vCPUs (AMD EPYC, Intel Xeon).", "r²SCAN+rVV10 single point, with a search for lower electronic states, 18 runs (120 to 128 atoms): 88 to 449 s each on 16 vCPUs (AMD EPYC, AMD EPYC 9755, Intel Xeon, Intel Xeon 6975P-C).", "r²SCAN+rVV10 relaxation of a molecule in the DFT code, with the learned potential PET-MAD choosing the steps, 3 runs (8 atoms): 36 to 61 s each on 8 vCPUs (AMD EPYC, Intel Xeon).", "r²SCAN+rVV10 single point of a molecule in the DFT code, with a search for lower electronic states, 5 runs (8 atoms): 44 to 70 s each on 8 vCPUs (AMD EPYC, AMD EPYC 9755, Intel Xeon).", "r²SCAN+rVV10 search for saddles and their ends in the DFT code, with the learned potential PET-MAD choosing the steps, 2 runs (128 atoms): 727 to 1,315 s each on 16 vCPUs (AMD EPYC).", "rev-vdW-DF2 single point of a molecule in the DFT code, with a search for lower electronic states, 4 runs (8 atoms): 39 to 59 s each on 8 vCPUs (AMD EPYC, Intel Xeon).", "RPBE single point of a molecule in the DFT code, with a search for lower electronic states, 4 runs (8 atoms): 21 to 33 s each on 8 vCPUs (AMD EPYC, Intel Xeon).", "HSE06-D3(BJ) single point of a molecule in the DFT code, with a search for lower electronic states, 4 runs (8 atoms): 44 to 61 s each on 8 vCPUs (AMD EPYC, Intel Xeon).", "ωB97M-V single point of a molecule in the DFT code, with a search for lower electronic states, 2 runs (8 atoms): 223 to 229 s each on 8 vCPUs (AMD EPYC).", "rev-vdW-DF2 single point, with a search for lower electronic states, 4 runs (120 to 128 atoms): 55 to 143 s each on 16 vCPUs (AMD EPYC, Intel Xeon).", "RPBE single point, with a search for lower electronic states, 4 runs (120 to 128 atoms): 38 to 69 s each on 16 vCPUs (AMD EPYC, Intel Xeon).", "HSE06-D3(BJ) single point, with a search for lower electronic states (120 atoms): 437 s on 16 vCPUs (AMD EPYC).", "ωB97M-V single point, with a search for lower electronic states (120 atoms): 2,180 s on 16 vCPUs (Intel Xeon).", "rev-vdW-DF2 single points on 5 structures in the DFT code, with a search for lower electronic states (128 atoms): 580 s on 16 vCPUs (AMD EPYC 9755).", "RPBE single points on 5 structures in the DFT code, with a search for lower electronic states (128 atoms): 578 s on 16 vCPUs (Intel Xeon).", "HSE06-D3(BJ) single points on 5 structures in the DFT code, with a search for lower electronic states (128 atoms): 98 s on one H100.", "ωB97M-V single points on 5 structures in the DFT code, with a search for lower electronic states (128 atoms): 279 s on one H100.", "r²SCAN+rVV10 force constants by finite differences in the DFT code, 6 runs (120 to 128 atoms): 1,267 to 2,834 s each on 16 vCPUs (AMD EPYC, AMD EPYC 9755, Intel Xeon, Intel Xeon Platinum 8488C).", "r²SCAN+rVV10 force constants by finite differences in the DFT code, 2 runs (8 atoms): 338 to 445 s each on 8 vCPUs (AMD EPYC, Intel Xeon).", "search for bound states with the learned potential PET-MAD and D3(BJ) (128 atoms): 470 s on 16 vCPUs (AMD EPYC).", "HSE06-D3(BJ) single point, with a search for lower electronic states, 2 runs (120 to 128 atoms): 21 to 24 s each on one H100.", "ωB97M-V single point, with a search for lower electronic states (128 atoms): 61 s on one H100.", "ωB97M-V single point, with a search for lower electronic states, 2 runs (120 atoms): 54 to 58 s each on one H200.", "search for low forms with the learned potential PET-MAD and D3(BJ) (120 atoms): 970 s on 16 vCPUs (AMD EPYC).", "HSE06-D3(BJ) single point, with a search for lower electronic states (120 atoms): 16 s on one H200.", "r²SCAN+rVV10 relaxation of a molecule in the DFT code, with the learned potential OrbMol-v2 choosing the steps, 2 runs (8 atoms): 35 to 36 s each on 16 vCPUs (AMD EPYC).", "a run of the DFT code that needed more memory, 2 runs (8 atoms): 96 to 100 s each on 8 vCPUs (AMD EPYC).", "ωB97M-V single point of a molecule in the DFT code, with a search for lower electronic states, 2 runs (8 atoms): 15 to 22 s each on one H200."]}